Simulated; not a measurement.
{"formula": "Li2CrS3", "space_group": "C2/c", "property": "relaxed structure and formation energy", "method": {"name": "r²SCAN", "program": "dft", "known_error": "On magnetic metals in our tests, it missed measured formation enthalpies by 0.08 eV per atom and volumes by 2% on average. Its competing phases and elements may have used any of our builds. Put on one zero, their energies agreed within 0.13 meV per atom in nine of ten, but about one magnetic run in fifty ended in another state."}, "notes": ["A learned potential took the relaxation's first steps, and DFT finished it. No distortion of lower symmetry was looked for, except any that an order of spins or orbitals brings, so the crystal may be unstable against one.", "The hull is built from a list of measured and predicted phases of these elements, in the same method. Most of those were relaxed by a learned potential and then loosely by DFT, which in a few left the potential's cell as it was.", "In our tests the cohesive energies of 22 transition metals missed by 0.4 eV per atom on average, and a compound carries its elements' errors in proportion.", "The states at the Fermi level are averaged over about 0.1 eV.", "A label such as Li1 counts that element's sites, in the structure's order.", "The formation energy is relative to bcc Li, antiferromagnetic bcc Cr and orthorhombic S₈.", "Without a U, r²SCAN can turn an insulating sulfide or selenide with moments into a metal, as r²SCAN did GaV₄S₈ in our tests, though most such metals had no gap in HSE06 either.", "r²SCAN can give a metal moments that are too large, or that the real one lacks, and can choose the wrong order."], "structure": {"cell": {"a": 6.106, "b": 10.56, "c": 11.945, "beta": 100.03}, "sites": [["Li", "4c", 0.25, 0.25, 0], ["Li", "4e", 0, 0.5813, 0.25], ["Li", "8f", 0.2354, 0.4223, 0.4999], ["Cr", "4e", 0, 0.2498, 0.25], ["Cr", "4e", 0, 0.9169, 0.25], ["S", "8f", 0.102, 0.0841, 0.1354], ["S", "8f", 0.1414, 0.2361, 0.6359], ["S", "8f", 0.1397, 0.4053, 0.1347]], "relaxed_in": "r²SCAN", "before_relaxation": {"source": "a calculated one from the Materials Project", "space_group": "C2/c", "cell": {"a": 6.114, "b": 10.57, "c": 12.061, "beta": 99.95}, "sites": [["Li", "4c", 0.25, 0.25, 0], ["Li", "4e", 0, 0.5851, 0.25], ["Li", "8f", 0.2443, 0.4203, 0.4988], ["Cr", "4e", 0, 0.256, 0.25], ["Cr", "4e", 0, 0.9224, 0.25], ["S", "8f", 0.1005, 0.0891, 0.1371], ["S", "8f", 0.1422, 0.2311, 0.6378], ["S", "8f", 0.1422, 0.4079, 0.1348]]}}, "values": {"formation_energy_eV_per_atom": -1.127, "energy_above_hull_meV_per_atom": 116, "cohesive_energy_eV_per_atom": 3.71, "band_gap_eV": 0.0, "states_at_fermi_level_per_eV_per_atom": 0.24, "unenhanced_sommerfeld_coefficient_mJ_per_K2_per_mol_of_atoms": 0.56, "density_g_per_cm3": 2.84, "volume_Å3_per_atom": 15.8, "magnetic_order": "ferromagnetic", "kind_of_order_is_decided_in_this_method": true, "net_moment_μB_per_formula_unit": 2.01, "dimensions_of_bonding": 3, "is_polar": false, "nearest_neighbours_Å": {"Cr–S": 2.37, "Li–S": 2.47}, "neighbours": {"Li1, Li2 and Li3": "6 S at 2.47 to 2.68 Å [LiS₆ octahedron, angles 81 to 100°]", "Cr1 and Cr2": "6 S at 2.37 to 2.39 Å [CrS₆ octahedron, angles 84 to 94°]", "S1, S2 and S3": "2 Cr at 2.37 to 2.39 Å and 4 Li at 2.47 to 2.68 Å"}, "shortest_distances_of_other_pairs_Å": {"Li–Li": 3.31, "Li–Cr": 3.5, "Cr–Cr": 3.52}, "lowest_mixture_of_other_formulas": [{"formula": "LiCrS2", "space_group": "P-3m1", "share_of_atoms": 0.667, "formation_energy_eV_per_atom": -1.299, "structure_is_from": "the Materials Project"}, {"formula": "Li2S", "space_group": "Fm-3m", "share_of_atoms": 0.25, "formation_energy_eV_per_atom": -1.511, "structure_is_from": "the Materials Project"}, {"formula": "S", "share_of_atoms": 0.083}], "energy_above_that_mixture_meV_per_atom": 116}, "notes_on_the_results": {"notes": ["Through their 6 S, Li1 and Li3 each share edges with 8 Li and 4 Cr, and corners with 2 Li (Li–S–Li 172°) and 4 Cr. Through its 6 S, Li2 shares edges with 6 Li and 6 Cr, and corners with 6 Li (Li–S–Li 172°). Through its 6 S, each Cr shares edges with 9 Li and 3 Cr, and corners with 6 Li.", "Another structure of this formula, one from the Materials Project in space group C2/m, is level with the crystal, and has nearly the same volume."]}, "run_times": {"relaxation_and_ground_state": ["The learned potential PET-OMat, first guess at the structure, which DFT may not use (24 atoms): 8 s on 4 vCPUs (Intel Xeon).", "r²SCAN single point, 29 runs: from 7 s (24 atoms, 32 k-points, spin-polarised) to 2.5 min (48 atoms, 128 k-points, spin-polarised) on 16 vCPUs (Intel Xeon), summing to 20 min.", "r²SCAN relaxation, 2 runs (spin-polarised): 46 s (24 atoms, 108 k-points, 6 steps) and 1.8 min (48 atoms, 60 k-points, 5 steps) on 16 vCPUs (Intel Xeon).", "r²SCAN single point with band energies, 3 runs (24 atoms, 256 k-points, spin-polarised): from 53 s (bands at 17 k-points) to 72 s (bands at 204 k-points) on 16 vCPUs (Intel Xeon), summing to 3.2 min.", "Together these used 6.8 vCPU-hours."]}}